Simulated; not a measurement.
{"material": "BiOBr on Bi₂Se₃", "family": "stacked monolayers of unlike semiconductors", "design": {"first": "Bi2Se3", "second": "BiOBr"}, "what": "The band offsets of one monolayer on another. The barrier for an electron is the second sheet's conduction edge less the first's, and for a hole the first's valence edge less the second's. Where a sheet's two faces are of different elements, the one named last faces the other sheet. A polar sheet's free structure may be given either way up. No sheet's stability was tested. Structures are Cartesian, in Å.", "method": "The programs are VASP 6.6.1 (our patched build r9) and our DFT code, both without spin polarisation. Each free sheet is relaxed in r²SCAN+rVV10 in VASP, within its structure type, after a rough relaxation in PBEsol. Its band edges against the vacuum are from HSE06 in VASP, plus a shift by spin–orbit coupling. Its r²SCAN edges, which are given for comparison, are also VASP's, without the coupling. For Bi₂Se₃, the spin–orbit shift is the difference between HSE06's bands with and without the coupling, in our DFT code. That sheet's bands are then interpolated onto a finer k-mesh, with the help of r²SCAN's bands with the coupling, also from our DFT code. For BiOBr, the spin–orbit shift is the difference between HSE06's bands with and without the coupling, in our DFT code. That sheet's bands are then interpolated onto a finer k-mesh, with the help of r²SCAN's bands with the coupling, also from our DFT code. A slightly strained common cell gives the spacing, the binding and the dipole that joining makes, which is added to the offsets. The stack is relaxed in r²SCAN+rVV10 in VASP, with no dipole correction, and then in our DFT code, with a dipole correction, to forces of 0.03 eV/Å. Its binding and dipole are from single points in r²SCAN+rVV10 in our DFT code, with a dipole correction and without spin–orbit coupling. The common cell stands for a twisted or incommensurate stack, on which the spacing and binding depend. The sheets' mixing of states and screening of each other are left out, as are excitons, and an alloy is one ordered cell. The check against measurements used only VASP, with spin–orbit shifts from r²SCAN, so the steps in our DFT code are untested against measurement.", "check_against_measurements": {"summary": "No barrier for electrons was scored against a measurement in this family. Five between dichalcogenides of Mo, W or Pt were missed by 0.07 eV on average (Baranowski 2017, Li 2021, Catanzaro 2023, Zhao 2024, Zhang 2025). The one that was found for another sheet, from MoS₂ into BN, is converted from two measurements for holes that disagree (Xing 2020, Huberich 2026), and the calculation is 1.3 eV under their mean. The barrier for holes failed its check, mostly through doubtful measurements that it missed by up to 2.8 eV, as from WSe₂ into SnS₂ (Zribi 2019). It was 0.4 to 0.5 eV too small into BN from three dichalcogenides (Ulstrup 2019, Sushko 2020, Magorrian 2022), and 0.4 too large from MoSe₂ into PbI₂ (Xiao 2020). From WS₂ into GaS it is 0.97 eV, against 0.58 for stoichiometric GaS and 0.92 for a sulphur-poor film (Lu 2021). The least change below is a guess from those misses. No binding energy was checked.", "properties": {"barrier for electrons": {"bar": "unchecked", "least_change_taken_as_resolved": "0.6 eV"}}, "failed": {"barrier for holes": "an error in a change of 1.12 eV, against a bar of 0.35 and 1.07 for predicting no change, mostly through three doubtful measurements among nine"}}, "caution": "Some of these results are doubtful; see the notes after them.", "first": {"name": "Bi2Se3", "formula": "Bi2Se3", "structure_type": "five planes, like Bi₂Te₃", "edges_against_the_facing_vacuum_eV": {"r2SCAN": {"valence": -6.202, "conduction": -4.97}, "HSE06": {"valence": -6.421, "conduction": -4.964}, "HSE06_with_spin_orbit_shift": {"valence": -6.317, "conduction": -5.525}}, "edges_in_this_cell's_zone": ["0.41 Å⁻¹ from Γ", "Γ"], "gap_eV": 0.792, "least_direct_gap_eV": 1.094, "vacuum_rise_from_far_to_facing_side_eV": -0.0, "before_relaxing": {"symbols": ["Se", "Bi", "Se", "Bi", "Se"], "cell": [[4.23, 0.0, 0.0], [-2.115, 3.663287, 0.0], [0.0, 0.0, 19.64]], "positions": [[0.0, 0.0, 7.0], [0.0, 2.442192, 8.41], [2.115, 1.221096, 9.82], [0.0, 0.0, 11.23], [0.0, 2.442192, 12.64]]}, "relaxed": {"symbols": ["Se", "Bi", "Se", "Bi", "Se"], "cell": [[4.131116, 0.0, 0.0], [-2.065558, 3.577652, 0.0], [0.0, 0.0, 21.00581]], "positions": [[0.0, 0.0, 7.0], [0.0, 2.385101, 8.558279], [2.065558, 1.192551, 10.502905], [-0.0, 0.0, 12.447531], [0.0, 2.385101, 14.00581]]}}, "second": {"name": "BiOBr", "formula": "BiOBr", "structure_type": "square, like PbFCl", "edges_against_the_facing_vacuum_eV": {"r2SCAN": {"valence": -7.564, "conduction": -4.671}, "HSE06": {"valence": -7.965, "conduction": -4.554}, "HSE06_with_spin_orbit_shift": {"valence": -7.894, "conduction": -4.886}}, "edges_in_this_cell's_zone": ["0.43 Å⁻¹ from Γ", "Γ"], "gap_eV": 3.008, "least_direct_gap_eV": 3.494, "vacuum_rise_from_far_to_facing_side_eV": 0.0, "before_relaxing": {"symbols": ["Br", "Bi", "O", "O", "Bi", "Br"], "cell": [[3.876, 0.0, 0.0], [0.0, 3.876, 0.0], [0.0, 0.0, 19.5568]], "positions": [[0.0, 1.938, 7.0], [1.938, 0.0, 8.57], [0.0, 0.0, 9.7784], [1.938, 1.938, 9.7784], [0.0, 1.938, 10.9868], [1.938, 0.0, 12.5568]]}, "relaxed": {"symbols": ["Br", "Bi", "O", "O", "Bi", "Br"], "cell": [[3.898325, 0.0, 0.0], [0.0, 3.898325, 0.0], [0.0, 0.0, 19.696938]], "positions": [[0.0, 1.949162, 7.0], [1.949162, 0.0, 8.593389], [0.0, 0.0, 9.848469], [1.949162, 1.949162, 9.848469], [0.0, 1.949162, 11.103549], [1.949162, 0.0, 12.696938]]}}, "alignment": "type I, with both carriers lowest in Bi₂Se₃", "barriers_from_first_into_second_eV": {"electron": 0.575, "hole": 1.64}, "stack": {"principal_strains": [[0.017, -0.0026], [0.0027, -0.0162]], "spacing_A": 3.347, "rigid_binding_meV_per_A2": 12.0, "rise_of_second_sheet_by_the_dipole_eV": -0.063, "before_relaxing": {"symbols": ["Se", "Bi", "Se", "Bi", "Se", "Se", "Bi", "Se", "Bi", "Se", "Se", "Bi", "Se", "Bi", "Se", "Se", "Bi", "Se", "Bi", "Se", "Se", "Bi", "Se", "Bi", "Se", "Se", "Bi", "Se", "Bi", "Se", "Se", "Bi", "Se", "Bi", "Se", "Se", "Bi", "Se", "Bi", "Se", "Se", "Bi", "Se", "Bi", "Se", "Se", "Bi", "Se", "Bi", "Se", "Se", "Bi", "Se", "Bi", "Se", "Se", "Bi", "Se", "Bi", "Se", "Se", "Bi", "Se", "Bi", "Se", "Se", "Bi", "Se", "Bi", "Se", "Se", "Bi", "Se", "Bi", "Se", "Br", "Bi", "O", "O", "Bi", "Br", "Br", "Bi", "O", "O", "Bi", "Br", "Br", "Bi", "O", "O", "Bi", "Br", "Br", "Bi", "O", "O", "Bi", "Br", "Br", "Bi", "O", "O", "Bi", "Br", "Br", "Bi", "O", "O", "Bi", "Br", "Br", "Bi", "O", "O", "Bi", "Br", "Br", "Bi", "O", "O", "Bi", "Br", "Br", "Bi", "O", "O", "Bi", "Br", "Br", "Bi", "O", "O", "Bi", "Br", "Br", "Bi", "O", "O", "Bi", "Br", "Br", "Bi", "O", "O", "Bi", "Br", "Br", "Bi", "O", "O", "Bi", "Br", "Br", "Bi", "O", "O", "Bi", "Br", "Br", "Bi", "O", "O", "Bi", "Br"], "cell": [[12.360511, 0.0, 0.0], [-6.180255, 18.192319, 0.0], [0.0, 0.0, 30.014748]], "positions": [[4.12017, 14.553855, 7.0], [4.12017, 12.128213, 8.558279], [2.060085, 13.341034, 10.502905], [4.12017, 14.553855, 12.447531], [4.12017, 12.128213, 14.00581], [6.180255, 10.915391, 7.0], [6.180255, 8.489749, 8.558279], [4.12017, 9.70257, 10.502905], [6.180255, 10.915391, 12.447531], [6.180255, 8.489749, 14.00581], [8.240341, 7.276928, 7.0], [8.240341, 4.851285, 8.558279], [6.180255, 6.064106, 10.502905], [8.240341, 7.276928, 12.447531], [8.240341, 4.851285, 14.00581], [10.300426, 3.638464, 7.0], [10.300426, 1.212822, 8.558279], [8.240341, 2.425642, 10.502905], [10.300426, 3.638464, 12.447531], [10.300426, 1.212822, 14.00581], [0.0, 14.553855, 7.0], [0.0, 12.128213, 8.558279], [-2.060085, 13.341034, 10.502905], [0.0, 14.553855, 12.447531], [0.0, 12.128213, 14.00581], [2.060085, 10.915391, 7.0], [2.060085, 8.489749, 8.558279], [-0.0, 9.70257, 10.502905], [2.060085, 10.915391, 12.447531], [2.060085, 8.489749, 14.00581], [4.12017, 7.276928, 7.0], [4.12017, 4.851285, 8.558279], [2.060085, 6.064106, 10.502905], [4.12017, 7.276928, 12.447531], [4.12017, 4.851285, 14.00581], [6.180255, 3.638464, 7.0], [6.180255, 1.212822, 8.558279], [4.12017, 2.425642, 10.502905], [6.180255, 3.638464, 12.447531], [6.180255, 1.212822, 14.00581], [8.240341, 0.0, 7.0], [2.060085, 15.766677, 8.558279], [0.0, 16.979497, 10.502905], [8.240341, 0.0, 12.447531], [2.060085, 15.766677, 14.00581], [-4.12017, 14.553855, 7.0], [-4.12017, 12.128213, 8.558279], [6.180255, 13.341034, 10.502905], [-4.12017, 14.553855, 12.447531], [-4.12017, 12.128213, 14.00581], [-2.060085, 10.915391, 7.0], [-2.060085, 8.489749, 8.558279], [8.240341, 9.70257, 10.502905], [-2.060085, 10.915391, 12.447531], [-2.060085, 8.489749, 14.00581], [0.0, 7.276928, 7.0], [0.0, 4.851285, 8.558279], [-2.060085, 6.064106, 10.502905], [0.0, 7.276928, 12.447531], [0.0, 4.851285, 14.00581], [2.060085, 3.638464, 7.0], [2.060085, 1.212822, 8.558279], [0.0, 2.425642, 10.502905], [2.060085, 3.638464, 12.447531], [2.060085, 1.212822, 14.00581], [4.12017, 0.0, 7.0], [-2.060085, 15.766677, 8.558279], [-4.12017, 16.979497, 10.502905], [4.12017, 0.0, 12.447531], [-2.060085, 15.766677, 14.00581], [0.0, 0.0, 7.0], [6.180255, 15.766677, 8.558279], [4.12017, 16.979497, 10.502905], [0.0, 0.0, 12.447531], [6.180255, 15.766677, 14.00581], [3.400128, 15.330266, 23.014748], [0.928026, 16.543087, 21.421359], [2.782102, 17.149498, 20.166279], [1.546051, 14.723856, 20.166279], [3.400128, 15.330266, 18.911199], [0.928026, 16.543087, 17.31781], [4.636179, 11.691803, 23.014748], [2.164077, 12.904624, 21.421359], [4.018153, 13.511034, 20.166279], [2.782102, 11.085392, 20.166279], [4.636179, 11.691803, 18.911199], [2.164077, 12.904624, 17.31781], [5.87223, 8.053339, 23.014748], [3.400128, 9.26616, 21.421359], [5.254204, 9.87257, 20.166279], [4.018154, 7.446928, 20.166279], [5.87223, 8.053339, 18.911199], [3.400128, 9.26616, 17.31781], [7.108281, 4.414875, 23.014748], [4.636179, 5.627696, 21.421359], [6.490255, 6.234106, 20.166279], [5.254205, 3.808464, 20.166279], [7.108281, 4.414875, 18.911199], [4.636179, 5.627696, 17.31781], [8.344332, 0.776411, 23.014748], [5.87223, 1.989232, 21.421359], [7.726306, 2.595643, 20.166279], [6.490256, 0.170001, 20.166279], [8.344332, 0.776411, 18.911199], [5.87223, 1.989232, 17.31781], [-0.308026, 14.117445, 23.014748], [-2.780127, 15.330266, 21.421359], [-0.926051, 15.936677, 20.166279], [-2.162102, 13.511035, 20.166279], [-0.308026, 14.117445, 18.911199], [-2.780127, 15.330266, 17.31781], [0.928025, 10.478981, 23.014748], [-1.544076, 11.691802, 21.421359], [0.31, 12.298213, 20.166279], [-0.926051, 9.872571, 20.166279], [0.928025, 10.478981, 18.911199], [-1.544076, 11.691802, 17.31781], [2.164076, 6.840517, 23.014748], [-0.308025, 8.053338, 21.421359], [1.546051, 8.659749, 20.166279], [0.31, 6.234107, 20.166279], [2.164076, 6.840517, 18.911199], [-0.308025, 8.053338, 17.31781], [3.400128, 3.202054, 23.014748], [0.928026, 4.414875, 21.421359], [2.782102, 5.021285, 20.166279], [1.546051, 2.595643, 20.166279], [3.400128, 3.202054, 18.911199], [0.928026, 4.414875, 17.31781], [-1.544077, 17.755909, 23.014748], [2.164077, 0.776411, 21.421359], [4.018153, 1.382821, 20.166279], [-3.398153, 17.149498, 20.166279], [-1.544077, 17.755909, 18.911199], [2.164077, 0.776411, 17.31781], [-4.016179, 12.904624, 23.014748], [5.87223, 14.117445, 21.421359], [-4.634204, 14.723855, 20.166279], [6.490256, 12.298213, 20.166279], [-4.016179, 12.904624, 18.911199], [5.87223, 14.117445, 17.31781], [-2.780128, 9.26616, 23.014748], [7.108281, 10.478981, 21.421359], [-3.398153, 11.085391, 20.166279], [7.726307, 8.65975, 20.166279], [-2.780128, 9.26616, 18.911199], [7.108281, 10.478981, 17.31781], [-1.544077, 5.627696, 23.014748], [8.344332, 6.840517, 21.421359], [-2.162102, 7.446928, 20.166279], [8.962358, 5.021286, 20.166279], [-1.544077, 5.627696, 18.911199], [8.344332, 6.840517, 17.31781], [-0.308026, 1.989232, 23.014748], [9.580384, 3.202053, 21.421359], [-0.926051, 3.808464, 20.166279], [10.198409, 1.382822, 20.166279], [-0.308026, 1.989232, 18.911199], [9.580384, 3.202053, 17.31781], [-5.25223, 16.543088, 23.014748], [4.636179, 17.755909, 21.421359], [0.31, 0.17, 20.166279], [5.254205, 15.936677, 20.166279], [-5.25223, 16.543088, 18.911199], [4.636179, 17.755909, 17.31781]]}, "relaxed": {"symbols": ["Se", "Bi", "Se", "Bi", "Se", "Se", "Bi", "Se", "Bi", "Se", "Se", "Bi", "Se", "Bi", "Se", "Se", "Bi", "Se", "Bi", "Se", "Se", "Bi", "Se", "Bi", "Se", "Se", "Bi", "Se", "Bi", "Se", "Se", "Bi", "Se", "Bi", "Se", "Se", "Bi", "Se", "Bi", "Se", "Se", "Bi", "Se", "Bi", "Se", "Se", "Bi", "Se", "Bi", "Se", "Se", "Bi", "Se", "Bi", "Se", "Se", "Bi", "Se", "Bi", "Se", "Se", "Bi", "Se", "Bi", "Se", "Se", "Bi", "Se", "Bi", "Se", "Se", "Bi", "Se", "Bi", "Se", "Br", "Bi", "O", "O", "Bi", "Br", "Br", "Bi", "O", "O", "Bi", "Br", "Br", "Bi", "O", "O", "Bi", "Br", "Br", "Bi", "O", "O", "Bi", "Br", "Br", "Bi", "O", "O", "Bi", "Br", "Br", "Bi", "O", "O", "Bi", "Br", "Br", "Bi", "O", "O", "Bi", "Br", "Br", "Bi", "O", "O", "Bi", "Br", "Br", "Bi", "O", "O", "Bi", "Br", "Br", "Bi", "O", "O", "Bi", "Br", "Br", "Bi", "O", "O", "Bi", "Br", "Br", "Bi", "O", "O", "Bi", "Br", "Br", "Bi", "O", "O", "Bi", "Br", "Br", "Bi", "O", "O", "Bi", "Br", "Br", "Bi", "O", "O", "Bi", "Br"], "cell": [[12.360511, 0.0, 0.0], [-6.180255, 18.192319, 0.0], [0.0, 0.0, 30.148839]], "positions": [[4.14509, 14.472826, 7.075253], [4.15147, 12.082009, 8.638979], [2.108943, 13.313076, 10.571464], [4.165033, 14.550641, 12.505146], [4.149317, 12.139895, 14.077587], [6.214042, 10.857524, 7.098263], [6.201322, 8.45396, 8.645329], [4.152283, 9.682353, 10.589722], [6.200037, 10.917287, 12.541627], [6.168666, 8.478261, 14.074638], [8.259675, 7.23692, 7.0945], [8.246954, 4.813352, 8.617309], [6.182664, 6.039731, 10.557298], [8.228876, 7.276184, 12.516208], [8.226466, 4.837246, 14.026567], [10.302092, 3.585923, 7.070453], [10.307072, 1.162226, 8.59712], [8.240516, 2.385959, 10.520837], [10.288678, 3.636895, 12.460705], [10.321184, 1.234116, 14.001839], [0.019749, 14.487877, 7.073414], [0.025931, 12.088199, 8.63399], [-2.028509, 13.327633, 10.566772], [0.049275, 14.55163, 12.466713], [0.034208, 12.154672, 14.036961], [2.090686, 10.87479, 7.093214], [2.077923, 8.461389, 8.634917], [0.019408, 9.705289, 10.576475], [2.086697, 10.911634, 12.510711], [2.043195, 8.471746, 14.032238], [4.139689, 7.25121, 7.088696], [4.126706, 4.820185, 8.605941], [2.057448, 6.067873, 10.540772], [4.119045, 7.265544, 12.493791], [4.101274, 4.810196, 13.98168], [6.182495, 3.593919, 7.064368], [6.189352, 1.167127, 8.585702], [4.122472, 2.413088, 10.508458], [6.18719, 3.620854, 12.450632], [6.207034, 1.190921, 13.967908], [2.065102, 18.117259, 7.054706], [2.083861, 15.713112, 8.604056], [0.032149, 16.950953, 10.524457], [2.096423, 18.178587, 12.452135], [2.114082, 15.776557, 14.020941], [-4.09759, 14.476072, 7.079485], [8.26679, 12.082195, 8.645312], [6.219461, 13.304319, 10.57604], [-4.087464, 14.566178, 12.490708], [-4.091246, 12.179344, 14.06923], [-2.029854, 10.86652, 7.09813], [-2.044746, 8.457053, 8.645011], [8.259172, 9.68296, 10.587176], [-2.046102, 10.928106, 12.515809], [-2.07279, 8.509144, 14.049203], [0.017112, 7.249483, 7.091979], [0.001066, 4.818693, 8.613278], [10.287114, 6.04901, 10.546144], [-0.014511, 7.282501, 12.477774], [-0.018526, 4.859197, 13.981216], [2.059845, 3.598428, 7.067577], [2.06268, 1.168925, 8.591699], [-0.015396, 2.403604, 10.508787], [2.053356, 3.636487, 12.416939], [2.084752, 1.240437, 13.944746], [-2.058747, 18.127021, 7.057195], [-2.04243, 15.717283, 8.60625], [-4.107706, 16.954326, 10.523607], [-2.028931, 18.188114, 12.411229], [-2.001875, 15.812517, 13.982367], [6.184842, 18.114605, 7.061554], [6.200477, 15.710723, 8.615108], [4.145383, 16.932063, 10.532237], [6.196253, 18.197002, 12.449352], [6.226566, 15.82326, 14.032263], [3.378042, 15.340545, 23.089703], [0.912672, 16.557551, 21.490748], [2.764829, 17.167953, 20.233545], [1.525704, 14.743449, 20.207592], [3.385251, 15.34918, 18.95876], [0.872516, 16.589197, 17.364536], [4.616796, 11.708096, 23.08403], [2.148107, 12.919764, 21.474013], [3.998688, 13.529798, 20.222301], [2.765099, 11.104263, 20.199693], [4.623712, 11.710265, 18.946622], [2.134969, 12.938461, 17.333839], [5.865982, 8.080094, 23.088755], [3.390651, 9.288719, 21.475989], [5.242807, 9.893905, 20.224815], [4.011662, 7.468723, 20.215849], [5.863262, 8.072952, 18.954441], [3.412635, 9.294918, 17.352242], [7.107256, 4.441879, 23.097536], [4.631182, 5.654505, 21.494001], [6.486195, 6.256716, 20.2376], [5.250897, 3.83256, 20.234144], [7.098749, 4.435477, 18.971424], [4.646673, 5.664913, 17.393846], [8.333559, 0.79327, 23.098065], [5.863524, 2.010937, 21.503304], [7.718445, 2.616387, 20.242944], [6.478189, 0.192672, 20.228792], [8.331063, 0.796794, 18.973775], [5.842655, 2.036578, 17.401316], [-0.321614, 14.126572, 23.085328], [-2.799198, 15.340734, 21.49191], [-0.943057, 15.95259, 20.2427], [-2.179314, 13.527491, 20.21135], [-0.324822, 14.137805, 18.960411], [-2.829363, 15.342402, 17.397148], [0.913856, 10.49851, 23.077632], [-1.55956, 11.70698, 21.472682], [0.294357, 12.315802, 20.216789], [-0.935558, 9.890139, 20.19728], [0.916271, 10.496914, 18.947987], [-1.580548, 11.706188, 17.349037], [2.151878, 6.869432, 23.087777], [-0.318573, 8.075585, 21.474599], [1.536023, 8.680992, 20.221398], [0.302597, 6.250433, 20.212031], [2.156186, 6.85694, 18.965892], [-0.291381, 8.055817, 17.34422], [3.389578, 3.226374, 23.101814], [0.917118, 4.437135, 21.494996], [2.774228, 5.043312, 20.250251], [1.532269, 2.610258, 20.235924], [3.389976, 3.219742, 18.990503], [0.959884, 4.408964, 17.390185], [-1.555546, 17.767819, 23.100382], [2.147984, 0.791209, 21.505899], [4.005995, 1.401469, 20.263739], [-3.418079, 17.163928, 20.235533], [-1.559533, 17.7761, 18.98686], [2.155371, 0.776899, 17.422689], [-4.031676, 12.913027, 23.087392], [5.852443, 14.127864, 21.483792], [-4.655343, 14.736015, 20.241116], [6.471038, 12.313595, 20.208991], [-4.034406, 12.921726, 18.95519], [5.848513, 14.120582, 17.35096], [-2.785814, 9.285843, 23.081882], [7.095677, 10.496739, 21.475607], [-3.411655, 11.099197, 20.221777], [7.721699, 8.679711, 20.206579], [-2.794059, 9.283346, 18.946042], [7.092452, 10.49394, 17.343368], [-1.551564, 5.653393, 23.08915], [8.337684, 6.86493, 21.481631], [-2.169084, 7.463707, 20.219815], [8.960067, 5.041793, 20.214856], [-1.554756, 5.643129, 18.960807], [8.34274, 6.86207, 17.339982], [-0.326306, 2.007587, 23.099118], [9.570093, 3.223457, 21.493313], [-0.936447, 3.825715, 20.237798], [10.183504, 1.399029, 20.222539], [-0.321098, 2.00372, 18.979797], [9.580259, 3.215232, 17.348288], [-5.27545, 16.550712, 23.098082], [4.617743, 17.768705, 21.494766], [0.29087, 0.184299, 20.251034], [5.228844, 15.949568, 20.218964], [-5.27009, 16.558651, 18.976501], [4.622343, 17.758296, 17.355288]]}}, "notes_on_the_results": {"warnings": ["One barrier is too near zero for this method to settle the type of alignment."]}, "run_times": ["HSE06 bands of a free sheet in our DFT code, on 12×12 k-points, 2 runs (5 to 6 atoms): 28 to 75 s each on 16 vCPUs (Intel Xeon).", "HSE06 bands of a free sheet with spin–orbit coupling in our DFT code, on 12×12 k-points, 2 runs (5 to 6 atoms): 944 to 960 s each on 16 vCPUs (Intel Xeon).", "r²SCAN bands of a free sheet with spin–orbit coupling in our DFT code, on 24×24 k-points, 2 runs (5 to 6 atoms): 64 to 79 s each on 16 vCPUs (Intel Xeon).", "relaxation in r²SCAN+rVV10, in our DFT code (165 atoms): 340 s on 32 vCPUs (Intel Xeon).", "single point in r²SCAN+rVV10, in our DFT code (165 atoms): 104 s on 32 vCPUs (AMD EPYC).", "single point in r²SCAN+rVV10, in our DFT code, 2 runs (75 to 90 atoms): 73 to 91 s each on 16 vCPUs (AMD EPYC, Intel Xeon)."]}